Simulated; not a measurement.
{"material": "amorphous Ge₃₅Sb₃₄Te₃₁", "family": "selector and phase-change alloys", "design": {"base": "Sb", "second": "Te", "second_percent": 31, "third": "Ge", "third_percent": 35, "fourth": null, "fourth_percent": 0}, "nominal_atomic_percent": {"Ge": 35.0, "Sb": 34.0, "Te": 31.0}, "method": "One cell of this glass, which learned potentials quenched from the melt and DFT then relaxed. One cell's values scatter about the glass's. The melts were cooled under a load, which was chosen to bring six trial glasses near their measured densities. So fast a quench leaves more disorder than a real glass has, and the composition may really crystallise or unmix. The cells were relaxed in r²SCAN+rVV10 at one k-point, without spin, first by VASP and then more tightly by our DFT code, which moved this cell's atoms by up to 0.05 Å. The density, the neighbours, the spectrum and HSE06's levels are our DFT code's, of the cells as it left them. The moduli, the formation energy and any dielectric constant are VASP's, of the cells as VASP had left them. A cell counts as relaxed if no force is over 0.15 eV/Å. A learned potential proposes how the ions follow a strain or a field, and directions in which it slides are pinned. That can leave one cell's modulus a fifth too high. The moduli are Voigt's averages, an upper bound. Neighbours are counted within 0.4 Å of the sum of their covalent radii but not across four-membered rings, and their means are over the atoms. The mean bond length averages each kind of bond's median. The formation energy is from the elements' crystals and molecules, whose runs had their own cutoff and k-meshes, with no correction. The electrons' responses are plain r²SCAN's. The spectrum is our DFT code's, of independent electrons on a 2×2×2 mesh, with the empty bands raised by HSE06's shift. Tauc's line is fitted where α is 100,000 to 400,000 per cm. The index is at 1550 nm, from that spectrum alone. The index leaves out the defects' absorption, below the Tauc gap or under 0.25 eV in r²SCAN. A nearly gapless cell's index can be a fifth from the others'. In plain r²SCAN this cell's gap is 0.29 eV at Γ, but 0.01 eV on the spectrum's mesh, so a gap at Γ overstates its band gap.", "check_against_measurements": {"summary": "Against measurements on chalcogenide films and glasses, this method's mean error, and its root-mean-square error in a change, were: density 3% low and 4% (32 cases, and 1 with no value); Young's modulus 14% low and 20% (32 cases); index 7% high and 11% (18 cases); dielectric constant κ 4% high and 24% (8 cases, and 2 with no value); Tauc gap 22% low and 29% (27 cases). Over amorphous materials of all sorts, they were 1% high and 2% for 50 bond lengths, and 1% high and 13% for 53 coordination numbers. Between like materials the Tauc gap did no better than predicting no change. There were too few cases to judge dielectric constant κ. No formation energy or thermal conductivity was compared. The check didn't have our DFT code's relaxation, spectra and levels, so the errors with those are untested.", "properties": {"density": {"bar": "met", "least_change_taken_as_resolved": "10%"}, "Young's modulus": {"bar": "missed, with an error in a change of 20%, against a bar of 13% and 44% for predicting no change", "least_change_taken_as_resolved": "22%"}, "refractive index": {"bar": "missed, with an error in a change of 11%, against a bar of 3.5% and 22% for predicting no change", "least_change_taken_as_resolved": "13%"}, "mean bond length": {"bar": "missed, with an error in a change of 2.7% among films, against a bar of 2% and 22% for predicting no change", "least_change_taken_as_resolved": "4%"}, "mean coordination number": {"bar": "missed, with an error in a change of 13% (15% among films), against a bar of 10% and 69% for predicting no change", "least_change_taken_as_resolved": "17%"}}, "failed": {"Tauc gap, between like materials": "an error in a change of 29%, against a bar of 9% and 24% for predicting no change"}}, "atoms_in_the_cell": {"Ge": 35, "Sb": 34, "Te": 31}, "density_g_per_cm3": 5.652, "youngs_modulus_gpa": null, "mean_coordination": 3.16, "mean_bond_length_angstrom": 2.714, "formation_energy_ev_per_atom": 0.101, "refractive_index": 5.115, "tauc_gap_ev": 0.367, "bulk_modulus_gpa": null, "shear_modulus_gpa": null, "hse06_gap_between_levels_at_gamma_ev": 0.437, "failures": ["It gave no response to a field. As VASP had left it, its gap in r²SCAN is under 0.25 eV, which is too narrow for a finite field."], "structure_from_the_learned_potential": {"cubic_cell_side_angstrom": 14.512, "positions_angstrom": {"Ge": [[11.988, 2.007, 6.775], [6.448, 14.397, 10.954], [7.855, 12.987, 1.021], [5.698, 13.969, 0.364], [12.65, 10.921, 14.507], [0.619, 11.298, 0.154], [7.208, 3.178, 4.322], [10.995, 4.022, 5.8], [1.144, 0.692, 8.628], [2.797, 1.128, 12.392], [13.198, 13.863, 12.267], [0.518, 10.891, 11.379], [12.355, 0.089, 10.101], [12.435, 2.343, 9.186], [4.377, 8.946, 6.96], [5.22, 0.914, 12.878], [2.005, 6.99, 3.388], [9.086, 12.041, 9.626], [5.526, 4.402, 3.05], [3.612, 10.03, 3.238], [5.927, 3.343, 12.91], [2.885, 7.758, 10.593], [12.868, 5.338, 4.91], [6.714, 0.739, 4.232], [9.599, 3.592, 3.82], [4.971, 0.45, 2.495], [0.878, 7.366, 7.733], [2.807, 13.849, 2.897], [12.533, 11.468, 12.055], [3.169, 0.795, 9.969], [2.53, 11.676, 1.784], [1.713, 1.19, 6.303], [13.409, 8.32, 11.84], [10.071, 14.234, 9.386], [12.175, 7.665, 4.885]], "Sb": [[9.495, 12.671, 13.455], [13.897, 13.463, 4.179], [10.255, 14.48, 6.693], [8.372, 1.653, 10.226], [1.252, 13.185, 12.685], [5.689, 14.448, 6.726], [3.758, 3.24, 9.068], [13.962, 1.767, 4.928], [9.399, 5.755, 6.952], [7.298, 10.456, 1.724], [7.85, 1.708, 7.438], [11.095, 8.86, 0.968], [4.139, 2.359, 6.302], [7.373, 12.019, 11.656], [6.089, 10.182, 8.813], [11.331, 10.625, 9.697], [1.539, 3.332, 2.293], [14.076, 13.047, 8.843], [4.688, 13.294, 9.337], [2.308, 3.856, 12.098], [8.047, 7.987, 8.813], [11.861, 6.322, 8.814], [6.55, 7.704, 13.344], [14.388, 6.659, 1.193], [8.104, 3.938, 14.405], [13.003, 4.467, 2.439], [6.871, 4.318, 6.716], [7.934, 11.827, 7.192], [5.921, 10.927, 4.299], [10.424, 8.11, 10.711], [9.49, 7.844, 4.746], [12.346, 0.801, 14.299], [9.707, 9.548, 7.083], [8.856, 13.896, 3.352]], "Te": [[10.306, 5.538, 2.175], [5.026, 9.168, 11.455], [4.367, 2.735, 1.358], [12.318, 6.663, 13.638], [4.346, 11.748, 14.404], [0.361, 3.02, 9.516], [4.266, 5.323, 13.61], [13.062, 8.742, 7.06], [8.509, 5.825, 12.347], [0.946, 0.622, 1.624], [3.616, 5.223, 4.615], [2.203, 13.245, 5.402], [10.87, 3.999, 10.372], [12.525, 12.47, 6.472], [0.546, 5.016, 6.202], [6.168, 8.248, 5.158], [11.882, 13.021, 1.425], [2.106, 9.134, 5.247], [13.46, 8.907, 2.95], [6.157, 4.119, 10.337], [8.976, 9.525, 13.432], [3.893, 6.705, 8.252], [9.766, 1.052, 13.198], [3.799, 8.013, 1.642], [10.655, 1.493, 2.746], [9.795, 10.507, 3.104], [6.938, 6.036, 1.613], [0.442, 3.885, 14.195], [1.84, 9.964, 9.299], [14.467, 6.363, 10.243], [1.34, 9.119, 13.263]]}}, "structure_relaxed_by_dft": {"cubic_cell_side_angstrom": 14.62, "positions_angstrom": {"Ge": [[11.977, 2.119, 6.71], [6.461, 14.476, 11.059], [7.988, 13.228, 0.981], [5.763, 14.115, 0.386], [12.956, 11.202, 14.59], [0.809, 11.627, 0.061], [7.254, 3.162, 4.247], [10.969, 4.181, 5.777], [1.088, 0.551, 8.738], [2.747, 0.97, 12.617], [13.381, 13.906, 12.244], [0.033, 10.034, 11.712], [12.38, 0.052, 10.1], [12.445, 2.315, 9.128], [4.545, 9.036, 6.998], [5.22, 0.89, 12.972], [2.125, 7.088, 3.458], [9.086, 12.102, 9.65], [5.484, 4.364, 3.045], [3.713, 10.182, 3.216], [5.868, 3.343, 12.971], [3.084, 7.553, 10.839], [12.899, 5.525, 5.019], [6.795, 0.721, 4.366], [9.631, 3.72, 3.755], [5.1, 0.51, 2.537], [0.892, 7.397, 8.01], [2.966, 13.978, 2.911], [12.562, 11.532, 12.123], [3.082, 0.801, 10.154], [2.67, 11.852, 1.742], [1.721, 1.213, 6.477], [13.197, 8.0, 11.616], [10.075, 14.308, 9.366], [12.378, 7.914, 4.987]], "Sb": [[9.586, 12.869, 13.476], [14.096, 13.771, 4.058], [10.324, 14.579, 6.662], [8.329, 1.62, 10.235], [1.362, 13.23, 12.42], [5.603, 14.41, 6.976], [3.662, 3.311, 9.295], [14.155, 1.961, 5.049], [9.304, 5.861, 6.97], [7.496, 10.673, 1.783], [7.828, 1.686, 7.434], [11.454, 9.162, 1.062], [4.205, 2.294, 6.614], [7.424, 12.127, 11.756], [6.063, 10.363, 8.914], [11.283, 10.547, 9.421], [1.383, 3.268, 2.421], [14.057, 13.049, 8.828], [4.581, 13.415, 9.517], [2.113, 3.643, 12.345], [7.79, 8.092, 8.955], [11.798, 6.186, 8.685], [7.115, 8.002, 13.632], [0.05, 6.77, 1.291], [7.988, 3.899, 14.57], [13.031, 4.71, 2.535], [6.837, 4.318, 6.659], [7.912, 11.904, 7.205], [6.02, 11.102, 4.263], [10.603, 8.013, 10.64], [9.67, 8.023, 4.702], [12.558, 0.823, 14.252], [9.516, 9.559, 7.215], [8.988, 14.161, 3.308]], "Te": [[10.37, 5.71, 2.111], [5.319, 8.983, 11.642], [4.243, 2.706, 1.378], [12.537, 6.918, 13.905], [4.537, 11.831, 14.505], [0.28, 2.89, 9.562], [4.108, 5.207, 13.636], [13.351, 8.906, 7.172], [8.766, 5.887, 12.688], [1.014, 0.533, 1.64], [3.517, 5.111, 4.599], [2.173, 13.418, 5.38], [10.929, 4.02, 10.352], [12.6, 12.676, 6.401], [0.477, 5.129, 6.28], [6.346, 8.416, 5.11], [12.026, 13.252, 1.344], [2.333, 9.238, 5.299], [13.746, 9.042, 2.985], [6.178, 4.102, 10.411], [9.426, 9.704, 13.38], [3.926, 6.805, 8.295], [9.957, 1.142, 13.139], [3.902, 8.117, 1.695], [10.732, 1.653, 2.674], [9.96, 10.732, 3.272], [6.779, 5.998, 1.511], [0.249, 3.873, 14.418], [1.792, 9.761, 9.743], [14.511, 6.146, 10.299], [1.543, 9.277, 13.731]]}}, "structure_as_vasp_had_left_it": {"cubic_cell_side_angstrom": 14.634, "positions_angstrom": {"Ge": [[11.98, 2.118, 6.7], [6.461, 14.488, 11.068], [8.003, 13.253, 0.983], [5.772, 14.133, 0.386], [12.983, 11.224, 14.613], [0.825, 11.644, 0.061], [7.252, 3.175, 4.245], [10.971, 4.187, 5.774], [1.085, 0.537, 8.733], [2.744, 0.968, 12.633], [13.406, 13.917, 12.24], [0.027, 10.027, 11.728], [12.397, 0.046, 10.094], [12.455, 2.314, 9.121], [4.554, 9.04, 7.02], [5.221, 0.892, 12.983], [2.118, 7.1, 3.467], [9.095, 12.115, 9.67], [5.475, 4.375, 3.043], [3.726, 10.192, 3.231], [5.868, 3.347, 12.988], [3.089, 7.533, 10.858], [12.903, 5.536, 5.023], [6.81, 0.727, 4.372], [9.628, 3.744, 3.749], [5.111, 0.52, 2.538], [0.887, 7.391, 8.039], [2.979, 13.995, 2.913], [12.577, 11.541, 12.141], [3.078, 0.789, 10.162], [2.686, 11.862, 1.748], [1.728, 1.212, 6.475], [13.201, 7.992, 11.635], [10.084, 14.324, 9.373], [12.394, 7.932, 4.995]], "Sb": [[9.605, 12.889, 13.49], [14.109, 13.785, 4.02], [10.326, 14.582, 6.659], [8.326, 1.628, 10.243], [1.379, 13.233, 12.423], [5.61, 14.421, 6.976], [3.66, 3.313, 9.313], [14.173, 1.964, 5.041], [9.306, 5.879, 6.969], [7.512, 10.69, 1.785], [7.834, 1.692, 7.433], [11.479, 9.181, 1.075], [4.214, 2.306, 6.622], [7.428, 12.137, 11.78], [6.069, 10.365, 8.95], [11.3, 10.559, 9.457], [1.357, 3.273, 2.465], [14.058, 13.042, 8.808], [4.582, 13.413, 9.52], [2.097, 3.643, 12.351], [7.81, 8.087, 8.966], [11.795, 6.19, 8.686], [7.153, 8.004, 13.645], [0.056, 6.764, 1.291], [7.989, 3.897, 14.596], [13.034, 4.712, 2.535], [6.831, 4.332, 6.665], [7.913, 11.917, 7.225], [6.038, 11.118, 4.278], [10.595, 8.009, 10.659], [9.679, 8.049, 4.702], [12.585, 0.841, 14.244], [9.538, 9.577, 7.23], [9.017, 14.193, 3.308]], "Te": [[10.369, 5.752, 2.117], [5.325, 8.977, 11.664], [4.238, 2.713, 1.38], [12.543, 6.929, 13.935], [4.558, 11.836, 14.524], [0.282, 2.883, 9.563], [4.102, 5.212, 13.64], [13.364, 8.911, 7.195], [8.797, 5.876, 12.704], [1.017, 0.531, 1.639], [3.499, 5.105, 4.608], [2.18, 13.427, 5.379], [10.924, 4.011, 10.348], [12.596, 12.679, 6.377], [0.467, 5.123, 6.288], [6.363, 8.425, 5.129], [12.045, 13.287, 1.342], [2.342, 9.251, 5.316], [13.771, 9.057, 2.992], [6.189, 4.106, 10.424], [9.458, 9.719, 13.383], [3.923, 6.795, 8.299], [9.974, 1.151, 13.134], [3.91, 8.123, 1.706], [10.738, 1.689, 2.643], [9.977, 10.765, 3.287], [6.77, 6.014, 1.499], [0.243, 3.881, 14.445], [1.792, 9.749, 9.755], [14.52, 6.132, 10.326], [1.546, 9.28, 13.751]]}}, "notes_on_the_results": {"why_null": "Values of youngs_modulus_gpa, bulk_modulus_gpa and shear_modulus_gpa that aren't known to be sound are left out."}, "run_times": ["melt and quench on a learned NEP in LAMMPS, and an anneal on PET-MAD-S 1.6, 6 runs (100 atoms): 1,434 to 1,526 s each on 4 vCPUs (AMD EPYC).", "r²SCAN+rVV10 relaxation in our DFT code, 6 runs (100 atoms): 77 to 95 s each on 8 vCPUs (AMD EPYC).", "r²SCAN optical spectrum and HSE06 levels in our DFT code, 6 runs (100 atoms): 121 to 386 s each on 16 vCPUs (AMD EPYC, Intel Xeon)."]}